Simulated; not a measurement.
{"formula": "CrSnF5", "space_group": "Immm", "property": "magnetic ordering temperature, exchange couplings and magnons", "method": {"name": "r²SCAN+U (U = 1 eV on Cr) fit to collinear orders' energies, with a classical Monte Carlo", "program": "The DFT code and UppASD 6.0.2", "known_error": "On oxides and fluorides with a U it was mostly too low, and came within a quarter of the measured ordering temperature for 7 of 9 in our first test but only 1 of 11 in a second, where it gave 0.1 to 2 times the measured one, and it was far too high for a ferromagnetic iodide."}, "notes": ["The couplings are from the energies of collinear orders, with the relaxed crystal held. 16 runs were made, in cells of up to 28 atoms. The k-meshes have 24 to 54 points.", "The Curie–Weiss temperature is much rougher than an ordering temperature, and can have the wrong sign where couplings compete.", "A coupling's neighbours are the number of such pairs that an atom of its first site has, on average.", "With the same couplings, quantum spins S would have mean-field and Curie–Weiss temperatures (S + 1)/S times as large as these classical ones.", "With a U the couplings and magnons may still be too strong. Classical spins order too low, which can hide that in the temperature.", "The values leave out spin–orbit coupling.", "The remaining notes are on the crystal's structure and ground state.", "In our tests on five chlorides and bromides, the gap in r²SCAN with a U was up to 1.5 eV too narrow. We have tested no fluoride, whose gap may be several eV too narrow.", "r²SCAN+U can choose the wrong magnetic order, or give one to a crystal that really has none."], "caution": "Some of these results are doubtful; see the notes after them.", "structure": {"cell": {"a": 3.887, "b": 6.832, "c": 8.357}, "sites": [["Cr", "2a", 0, 0, 0], ["Sn", "2c", 0.5, 0.5, 0], ["F", "2b", 0, 0.5, 0.5], ["F", "4g", 0, 0.2818, 0], ["F", "4i", 0, 0, 0.2263]], "relaxed_in": "r²SCAN+U (U = 1 eV on Cr)", "starting_structure": "a calculated one from the Alexandria database"}, "values": {"neel_temperature_K": 9.0, "mean_field_temperature_K": 63, "curie_weiss_temperature_K": -64, "model_keeps_the_order": true, "magnon_bandwidth_meV": 11, "fastest_magnon_speed_km_per_s": 6.4, "mean_spins_with_what_they_induce_μB": {"Cr": 3.0}, "chief_couplings": [{"pair": "Cr–Cr", "distance_Å": 3.89, "neighbours": 2, "spins": "opposed", "J_meV": -8.0}, {"pair": "Cr–Cr", "distance_Å": 5.74, "neighbours": 8, "spins": "half opposed", "J_meV": 0.0}, {"pair": "Cr–Cr", "distance_Å": 6.83, "neighbours": 2, "spins": "parallel", "J_meV": -0.01}, {"pair": "Cr–Cr", "distance_Å": 7.77, "neighbours": 2, "spins": "parallel", "J_meV": -0.05}, {"pair": "Cr–Cr", "distance_Å": 7.86, "neighbours": 4, "spins": "opposed", "J_meV": -0.1}]}, "ground_state": {"method": "r²SCAN+U", "program": "dft", "energy_above_hull_meV_per_atom": 75, "magnetic_order": "antiferromagnetic"}, "notes_on_the_results": {"notes": ["They are fitted to E = −Σ J e·e over pairs of unit vectors, so a positive J favours parallel spins. There are 5 couplings, out to 7.9 Å, which take in those of longer bonds. The fit misses the energies by 0.00 meV per spin, where those energies span 17 meV per spin.", "All of one atom's couplings add up to: Cr +16.4 meV. In such a sum each counts as positive where it favours this order. In the model, parallel spins lie 16 meV per spin above this order, with the structure held.", "In the model this order is stable against every small turn, so no spiral, canting or other order lies lower.", "In one direction its order has next to no stiffness, since its layers or chains are hardly coupled or since couplings cancel, and a lone layer or chain of such spins never quite orders. So the Monte Carlo's figure is only an estimate: the temperature at which the order spreads across the finite sample that was simulated, or across one of its layers. Whether and where the real crystal orders would depend on its anisotropy and on quantum fluctuations, which are left out.", "The magnons are from linear spin-wave theory without anisotropy. The long waves' speed in the slowest direction couldn't be settled."]}, "run_times": {"this_property": ["r²SCAN+U single point, 8 runs (14 atoms, spin-polarised): from 10 s (45 k-points) to 14 s (48 k-points) on 4 vCPUs (AMD EPYC), summing to 96 s.", "r²SCAN+U single point, 8 runs (28 atoms, spin-polarised): from 9 s to 14 s (both of those: 24 k-points) on 16 vCPUs (AMD EPYC), summing to 85 s.", "UppASD, classical Heisenberg Monte Carlo temperature scan with the model's ground state and spin waves (2 spins and 18 couplings per cell, supercells of some thousands of spins): 19 s on 16 vCPUs (AMD EPYC).", "Together these used 34 vCPU-minutes."]}}